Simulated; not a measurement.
{"formula": "Mg2Ir3Sn", "space_group": "Cmmm", "property": "orbital make-up of the electronic states", "method": {"name": "r²SCAN, with Löwdin's projections of the states", "program": "our DFT code", "known_error": "In our tests on 61 crystals, our DFT code and VASP agreed within 0.05 eV on a centre and 1 point on a share nine times in ten, but another choice of orbitals often changes a share by 10 to 60% of itself, and typically moves a centre by 0.1 eV, or by 0.3 for an early metal's d and 0.7 for a metal's p."}, "notes": ["Our DFT code projects the states on free atoms' orbitals, made orthogonal by Löwdin's method, and our own script averages over energy, so counts and shares are approximate.", "A shell's centre is the mean energy of the middle 80% of its filled states, over all its element's atoms, and its marks are the means around their 10% and 90% points. Its count includes its share of the bonds, so a formally empty shell has one too.", "Energies are from the Fermi level, and states are counted down to −12 eV, or −17 for Sn 5s and Sn 5p. A shell may have gaps between its marks, so its centre is a mean and needn't be a level. Weight in a distant band can pull a mark far out, and the centre too.", "Densities of states are of both spins, and are converged to about 5%, except beside narrow peaks and in dips. Those at the Fermi level are averaged over about 0.1 eV, so beside a steep edge they take in its tail.", "The rest of the states lies in shells that aren't named, such as most elements' outer s, or in no orbital, as between the atoms. Most metals' empty p shells aren't projected on, so their neighbours' counts and shares take in part of that weight.", "These states are calculated without spin–orbit coupling, which would split Ir 5d and Sn 5p."], "structure": {"cell": {"a": 4.422, "b": 13.228, "c": 3.158}, "sites": [["Mg", "4i", 0, 0.3298, 0], ["Ir", "2c", 0.5, 0, 0.5], ["Ir", "4j", 0, 0.1654, 0.5], ["Sn", "2a", 0, 0, 0]], "relaxed_in": "r²SCAN", "starting_structure": "a calculated one from the Alexandria database"}, "values": {"filled_shells": {"Ir 5d": {"electrons_per_atom": 8.4, "centre_eV": -2.57, "lower_mark_eV": -4.7, "upper_mark_eV": -1.1}, "Sn 5s": {"electrons_per_atom": 1.3, "centre_eV": -9.0, "lower_mark_eV": -11.0, "upper_mark_eV": -4.5}, "Sn 5p": {"electrons_per_atom": 2.8, "centre_eV": -4.78, "lower_mark_eV": -7.7, "upper_mark_eV": -1.5}}, "states_at_the_fermi_level_per_eV_per_atom": 0.2, "mean_states_per_eV_per_atom_in_ranges_from_the_fermi_level": {"−1.5 to 0 eV": 0.73, "−0.3 to 0 eV": 0.22, "0 to 0.3 eV": 0.18, "0 to 1.5 eV": 0.32}, "shares_at_the_fermi_level_percent": {"Ir 5d": 63, "Sn 5p": 9, "Sn 5s": 2, "the rest": 26}, "states_at_the_fermi_level_per_eV_per_atom_of_its_element": {"Ir 5d": 0.25, "Sn 5s": 0.021, "Sn 5p": 0.11}}, "ground_state": {"method": "r²SCAN", "program": "our DFT code", "energy_above_hull_meV_per_atom": 35, "magnetic_order": "none"}, "notes_on_the_results": {"notes": ["Within 1.5 eV of the Fermi level the density of states, per eV and atom and averaged over about 0.1 eV, is highest (1.58) at the lower end of that range. Within 1.5 eV of the Fermi level it is lowest (0.15) at +0.50 eV.", "The remaining notes are on the crystal's structure and ground state.", "The crystal lies 35 meV per atom above another structure of this formula, one built by analogy with a form of Mg₂Rh₃Sn, in space group P-3m1."]}, "run_times": {"this_property": ["Our DFT code, r²SCAN single point with density of states (6 atoms, 891 k-points, 5,376-point k-mesh for the density of states): 25 s on 16 vCPUs (AMD EPYC)."]}}